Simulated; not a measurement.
{"formula": "CaAgBiCl6", "space_group": "P-31c", "property": "orbital make-up of the electronic states", "method": {"name": "r²SCAN+rVV10, with Löwdin's projections of the states", "program": "our DFT code", "known_error": "In our tests on 61 crystals, our DFT code and VASP agreed within 0.05 eV on a centre and 1 point on a share nine times in ten, but another choice of orbitals often changes a share by 10 to 60% of itself, and typically moves a centre by 0.1 eV, or by 0.3 for an early metal's d and 0.7 for a metal's p."}, "notes": ["Our DFT code projects the states on free atoms' orbitals, made orthogonal by Löwdin's method, and our own script averages over energy, so counts and shares are approximate.", "A shell's centre is the mean energy of the middle 80% of its filled states, over all its element's atoms, and its marks are the means around their 10% and 90% points. Its count includes its share of the bonds, so a formally empty shell has one too.", "Energies are from the valence-band top, and states are counted down to −12 eV, or −17 for Bi 6s, Bi 6p and Cl 3p. A shell may have gaps between its marks, so its centre is a mean and needn't be a level. Weight in a distant band can pull a mark far out, and the centre too.", "The shares of the highest filled and the lowest empty state are means over any states that are degenerate with them. Those within 0.3 eV can differ, since a flatter band nearby can outweigh that state.", "The rest of the states lies in shells that aren't named, such as most elements' outer s, or in no orbital, as between the atoms. At the lowest empty state it is so large that the named shells are a poor description. Most metals' empty p shells aren't projected on, so their neighbours' counts and shares take in part of that weight.", "The empty d shell of Ca is projected on for the shares, and not for the counts.", "The d shell of Ca is wide enough to take in part of the neighbours' states, so its weight in the filled states can be too high.", "These states are calculated without spin–orbit coupling, which would split Bi 6p.", "The remaining notes are on the crystal's structure and ground state.", "r²SCAN+rVV10 puts Cu's and Ag's filled d levels too high, so such a compound's gap is typically 1 to 2 eV too narrow, and can close.", "With spin–orbit coupling a gap in r²SCAN+rVV10 is usually too narrow, so it needn't be nearer the real one than the gap without."], "values": {"filled_shells": {"Ag 4d": {"electrons_per_atom": 9.9, "centre_eV": -1.44, "lower_mark_eV": -3.1, "upper_mark_eV": -0.3}, "Bi 6s": {"electrons_per_atom": 2.0, "centre_eV": -9.38, "lower_mark_eV": -13.3, "upper_mark_eV": -2.0}, "Bi 6p": {"electrons_per_atom": 1.8, "centre_eV": null, "lower_mark_eV": null, "upper_mark_eV": -2.6}, "Cl 3p": {"electrons_per_atom": 5.6, "centre_eV": -2.36, "lower_mark_eV": -3.9, "upper_mark_eV": -1.0}}, "shares_within_0.3_eV_of_the_valence_band_top_percent": {"Ag 4d": 51, "Cl 3p": 43, "Bi 6s": 3, "Ca 3d": 1, "Bi 6p": 1, "the rest": 2}, "shares_within_0.3_eV_of_the_conduction_band_bottom_percent": {"Bi 6p": 51, "Cl 3p": 17, "Ca 3d": 2, "the rest": 30}, "shares_of_the_highest_filled_state_percent": {"Cl 3p": 48, "Ag 4d": 42, "Bi 6s": 6, "Ca 3d": 2, "the rest": 1}, "shares_of_the_lowest_empty_state_percent": {"Bi 6p": 44, "Cl 3p": 14, "Ca 3d": 2, "the rest": 40}}, "structure": {"cell": {"a": 6.884, "c": 11.811}, "sites": [["Ag", "2b", 0, 0, 0], ["Ca", "2c", "1/3", "2/3", 0.25], ["Bi", "2d", "2/3", "1/3", 0.25], ["Cl", "12i", 0.0006, 0.3396, 0.623]], "relaxed_in": "r²SCAN+rVV10", "starting_structure": "a calculated one from the Alexandria database"}, "ground_state": {"method": "r²SCAN+rVV10", "program": "our DFT code", "energy_above_hull_meV_per_atom": 22, "magnetic_order": "none"}, "notes_on_the_results": {"notes": ["Part of Bi 6p lies far down, among the s bands, which pull its lower mark down to −14.6 eV, and can pull its centre too, which comes out at −5.17 eV, so neither is given as a value."]}, "run_times": {"this_property": ["Our DFT code, r²SCAN+rVV10 single point with density of states, 2 runs (18 atoms, 75 k-points, 500-point k-mesh for the density of states): 34 s each on 16 vCPUs (Intel Xeon).", "Of these, the runs added for the analysis of the shells (methods run: r²SCAN+rVV10) used 9.1 vCPU-minutes.", "Of these, the runs added for the analysis of the band edges (methods run: r²SCAN+rVV10) used 9.1 vCPU-minutes.", "A calculation may also rest on runs that weren't added for it."]}}